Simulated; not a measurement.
{"material": "amorphous Ge₄₇Se₅₃", "family": "selector and phase-change alloys", "design": {"base": "Se", "second": "Ge", "second_percent": 47, "third": null, "third_percent": 0, "fourth": null, "fourth_percent": 0}, "nominal_atomic_percent": {"Ge": 47.0, "Se": 53.0}, "method": "A learned potential (a NEP) cooled 6 melts of about 100 atoms (starting temperature 1200 K) at 0.7 K/ps, under 0.3 GPa, and another, PET-MAD, annealed them. r²SCAN+rVV10 then relaxed each glass's atoms and volume at 0 K. The melts were cooled under a load, which was chosen to bring six trial glasses near their measured densities. So fast a quench leaves more disorder than a real glass has, and the composition may really crystallise or unmix. VASP then calculated the cells in r²SCAN+rVV10 at one k-point, without spin. A cell counts as relaxed if no force is over 0.15 eV/Å. A learned potential proposes how the ions follow a strain or a field, and directions in which it slides are pinned. That can leave one cell's modulus a fifth too high. The moduli are Voigt's averages, an upper bound. Neighbours are counted within 0.4 Å of the sum of their covalent radii but not across four-membered rings, and their means are over the atoms. The mean bond length averages each kind of bond's median. The formation energy is from the elements' crystals and molecules, whose runs had their own cutoff and k-meshes, with no correction. The electrons' responses are plain r²SCAN's. The spectrum is of independent electrons on a finer mesh, with the empty bands raised by HSE06's shift. Tauc's line is fitted where α is 100,000 to 400,000 per cm. The index is at 1550 nm, from that spectrum alone. The index leaves out the defects' absorption, below the Tauc gap or under 0.25 eV in r²SCAN. A nearly gapless cell's index can be a fifth from the others'.", "check_against_measurements": {"summary": "Against measurements on chalcogenide films and glasses, this method's mean error, and its root-mean-square error in a change, were: density 3% low and 4% (32 cases, and 1 with no value); Young's modulus 14% low and 20% (32 cases); index 7% high and 11% (18 cases); dielectric constant κ 4% high and 24% (8 cases, and 2 with no value); Tauc gap 22% low and 29% (27 cases). Over amorphous materials of all sorts, they were 1% high and 2% for 50 bond lengths, and 1% high and 13% for 53 coordination numbers. Between like materials the Tauc gap did no better than predicting no change. There were too few cases to judge dielectric constant κ. No formation energy or thermal conductivity was compared.", "properties": {"density": {"bar": "met", "least_change_taken_as_resolved": "10%"}, "Young's modulus": {"bar": "missed, with an error in a change of 20%, against a bar of 13% and 44% for predicting no change", "least_change_taken_as_resolved": "22%"}, "refractive index": {"bar": "missed, with an error in a change of 11%, against a bar of 3.5% and 22% for predicting no change", "least_change_taken_as_resolved": "13%"}, "mean bond length": {"bar": "missed, with an error in a change of 2.7% among films, against a bar of 2% and 22% for predicting no change", "least_change_taken_as_resolved": "4%"}, "mean coordination number": {"bar": "missed, with an error in a change of 13% (15% among films), against a bar of 10% and 69% for predicting no change", "least_change_taken_as_resolved": "17%"}}, "failed": {"Tauc gap, between like materials": "an error in a change of 29%, against a bar of 9% and 24% for predicting no change"}}, "remarks": ["Tauc's line is fitted to the cells' mean r²SCAN spectrum of independent electrons, raised by that much, where α is 100,000 to 400,000 cm⁻¹."], "density_g_per_cm3": {"mean": 4.691, "standard_error": 0.025, "cells": 6}, "youngs_modulus_gpa": {"mean": 27.506, "standard_error": 1.125, "cells": 6}, "refractive_index": {"mean": 3.315, "standard_error": 0.038, "cells": 4}, "static_dielectric_constant": {"mean": 20.154, "standard_error": 0.684, "cells": 4}, "tauc_gap_ev": {"mean": 0.99, "standard_error": 0.061, "cells": 4}, "mean_coordination": {"mean": 2.93, "standard_error": 0.012, "cells": 6}, "mean_bond_length_angstrom": {"mean": 2.475, "standard_error": 0.012, "cells": 6}, "formation_energy_ev_per_atom": {"mean": -0.138, "standard_error": 0.002, "cells": 6}, "reuss_lower_bound_on_youngs_modulus_gpa": 25.171, "neighbours": {"Ge": {"Ge": {"number": 0.865, "median_distance_angstrom": 2.537}, "Se": {"number": 2.684, "median_distance_angstrom": 2.464}}, "Se": {"Ge": {"number": 2.381, "median_distance_angstrom": 2.464}}}, "spectrum": {"note": "Near and below the gap it includes the defect states that so fast a quench leaves.", "photon_energy_ev": [0.5, 1.0, 1.5, 2.0, 2.5, 3.0, 3.5, 4.0], "epsilon_2": [0.003, 0.694, 2.567, 5.066, 7.103, 8.793, 10.371, 11.267]}, "notes_on_the_results": {"remarks": ["HSE06's highest filled and lowest empty levels at Γ, which may be a defect's, lie 1.05, 0.70, 0.89, 0.91 eV apart in the cells. It puts the six levels on each side of the gap 0.39 eV further apart, on average, than r²SCAN does.", "The cells' own indices are 3.378, 3.313, 3.207, 3.358, and those cells' mean density is 4.711 g/cm³."]}, "run_times": ["melt and quench on a learned NEP in LAMMPS, and an anneal on PET-MAD-S 1.6, 6 runs (100 atoms): 844 to 1,565 s each on 4 vCPUs (AMD EPYC).", "r²SCAN+rVV10 relaxation in VASP, 6 runs (100 atoms): 319 to 1,264 s each on 16 vCPUs (AMD EPYC, Intel Xeon).", "r²SCAN response to a field in VASP, 4 runs (100 atoms): 2,264 to 3,148 s each on 16 vCPUs (AMD EPYC).", "r²SCAN+rVV10 force constants in VASP, 4 runs (100 atoms): 411 to 595 s each on 16 vCPUs (AMD EPYC, Intel Xeon).", "r²SCAN+rVV10 elastic constants in VASP, 6 runs (100 atoms): 568 to 1,225 s each on 16 vCPUs (AMD EPYC, Intel Xeon).", "HSE06 levels in VASP, 4 runs (100 atoms): 133 to 157 s each on 16 vCPUs (AMD EPYC, Intel Xeon).", "r²SCAN optical spectrum in VASP, 4 runs (100 atoms): 314 to 632 s each on 16 vCPUs (AMD EPYC, Intel Xeon)."]}